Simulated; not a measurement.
{"formula": "Ce8Sb2S15", "space_group": "I4_1cd", "property": "a calculation that gave no result", "of": "relaxed structure and ground state", "method": {"name": "PBE", "program": "dft", "in_general": "The crystal is relaxed with density functional theory in a plane-wave PAW code, using PBE, a GGA functional, with spin. DFT starts from a learned potential's guess (PET-MAD or PET-OMat) where that lies near the starting structure, and from the starting structure too where the guess goes far. A few collinear magnetic orders are tried wherever a moment survives, and the relaxation keeps the starting symmetry unless such an order lowers it. All this is at 0 K, for perfectly ordered crystals, without zero-point energy, spin–orbit coupling, a Hubbard U or long-range dispersion forces."}, "notes": ["Its times may leave out other runs that it had begun."], "structure": {"relaxed_in": null, "starting_structure": "a measured one from the Crystallography Open Database", "before_relaxation": {"space_group": "I4_1cd", "cell": {"a": 15.787, "c": 19.799}, "sites": [["Ce", "16b", 0.0189, 0.1498, 0], ["Ce", "16b", 0.0196, 0.3455, 0.8804], ["Ce", "16b", 0.1383, 0.2067, 0.248], ["Ce", "16b", 0.1424, 0.3506, 0.0671], ["Sb", "16b", 0.1028, 0.2844, 0.6651], ["S", "8a", 0, 0, 0.0689], ["S", "16b", 0.0235, 0.1714, 0.3612], ["S", "16b", 0.0267, 0.3267, 0.5164], ["S", "16b", 0.0367, 0.3487, 0.1914], ["S", "16b", 0.038, 0.1475, 0.6945], ["S", "16b", 0.1569, 0.1666, 0.1011], ["S", "16b", 0.1589, 0.2464, 0.9411], ["S", "16b", 0.1606, 0.3267, 0.7778]]}}, "notes_on_the_results": {"notes": ["It was stopped before it finished."]}, "run_times": {"this_calculation": ["The learned potential PET-MAD, first guess at the structure, which DFT may not use (100 atoms): 19 s on 4 vCPUs (AMD EPYC).", "PBE single point, with its SCF unconverged, 86 runs (100 atoms, spin-polarised): from 26 min to 3.6 h (both of those: 16 k-points, light settings) on 16 vCPUs, summing to 163 h.", "PBE single point, with its SCF unconverged (100 atoms, 75 k-points, spin-polarised): 2.3 h on 32 vCPUs (Intel Xeon).", "PBE single point, 16 runs (100 atoms, spin-polarised): from 55 min to 4.9 h (both of those: 16 k-points, light settings) on 32 vCPUs, summing to 38 h.", "PBE single point (100 atoms, 16 k-points, light settings): 2.7 min on 16 vCPUs (AMD EPYC).", "PBE relaxation, with its SCF unconverged (100 atoms, 16 k-points, spin-polarised): 30 min on 16 vCPUs (AMD EPYC).", "PBE relaxation (100 atoms, 16 k-points, spin-polarised, 9 steps): 3.5 h on 32 vCPUs (AMD EPYC).", "PBE single point, out of memory (100 atoms, 75 k-points, spin-polarised): 1 s on 32 vCPUs (AMD EPYC).", "Together these used 4036 vCPU-hours."]}}